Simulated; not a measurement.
{"formula": "Sr3Mg2Cu2As4", "space_group": "P-3m1", "property": "point defect", "of": {"defect": "Sr on Mg's site"}, "method": {"name": "r²SCAN supercell at one k-point, searched from several starting structures in PBEsol, corrected for its size, and set against HSE06's band edges", "program": "VASP 6.6.1, with our DFT code for the band edges and the permittivity, and pydefect 0.10.1 for the correction"}, "notes": ["Charges from +2 to −2 were calculated, in a supercell of 77 atoms whose images lie 11.4 Å apart. There, at one mean-value k-point, away from Γ, VASP relaxed 15 defect structures with PBEsol, and then, with r²SCAN, the best at each charge that the defect held. A relaxation stops, often at its first step in the second functional, once it is predicted to gain under 4 meV more in the first or 8 meV in the second, and that gain is counted. One that runs out of steps may have up to 50 meV left. The size correction (after Kumagai and Oba) uses a static permittivity of 15.8 to 16.1 by axis.", "An electron that might trap itself beside it wasn't sought. Only the nearest neighbours are listed, so longer bonds may be left out."], "structure": {"cell": {"a": 4.317, "c": 15.979}, "sites": [["Sr", "1a", 0, 0, 0], ["Sr", "2c", 0, 0, 0.265], ["Mg", "2d", "1/3", "2/3", 0.4405], ["Cu", "2d", "1/3", "2/3", 0.867], ["As", "2d", "1/3", "2/3", 0.1325], ["As", "2d", "1/3", "2/3", 0.6113]], "relaxed_in": "r²SCAN", "starting_structure": "a calculated one from the Alexandria database"}, "values": {"host_band_gap_eV": 1.0, "stable_charges": [0], "transition_levels": [], "formation_energy_with_fermi_level_at_valence_band_top_eV": {"0": 1.39}, "formation_energy_with_fermi_level_in_mid_gap_eV": 1.39, "growth_for_these_energies": {"favours_the_defect": "most", "chemical_potentials_from_elements_at_0_K_eV": {"Sr": -1.3, "Mg": -0.72}, "in_equilibrium_with": ["the phases into which the crystal would decompose, in its place", "solid SrMg₂As₂ from the Materials Project", "solid Sr₂MgAs₂ from OQMD"]}, "opposite_growth": {"chemical_potentials_from_elements_at_0_K_eV": {"Sr": -2.62, "Mg": -1.38}, "in_equilibrium_with": ["the phases into which the crystal would decompose, in its place", "elemental Cu", "solid SrCuAs from the Materials Project", "solid SrMg₂As₂ from the Materials Project", "solid SrCu₂As₂ (structure by analogy)"], "adds_to_formation_energy_eV": 0.66}}, "ground_state": {"method": "r²SCAN", "program": "our DFT code", "energy_above_hull_meV_per_atom": 7, "magnetic_order": "none"}, "notes_on_the_results": {"notes": ["Aligned by the mean electrostatic potential, HSE06's valence-band top lies 0.31 eV below r²SCAN's, and its conduction-band bottom 0.11 eV above r²SCAN's, whose gap is 0.58 eV with the supercell's settings. Unless it is said below, a deep level stays put while those edges move, so its depth changes by that edge's shift.", "The defect is neutral at every Fermi level, with no level in the gap.", "At a charge of 0, it has 4 As at 2.85 to 2.96 Å and 3 Mg at 3.25 Å, where Mg had 4 As at 2.63 to 2.73 Å and 3 Mg at 3.14 Å.", "These energies put the crystal 7 meV per atom above its competing phases of other formulas, which is within the functional's error, so it is taken as level with them, which narrows the chemical potentials' range or fixes them.", "The remaining notes are on the crystal's structure and ground state.", "At its size, the gap in r²SCAN is typically 20 to 40% too narrow, by our tests, and can be under half the real one."], "on_the_method": {"known_error": "This sort of defect wasn't checked systematically, but donors' levels deeper than 0.1 eV were 0.4 eV from measured ones on average, and anion vacancies' 0.6 eV; formation energies were 0.5 eV off for Schottky and Frenkel pairs, nearly all in halides, and a like calculation of neutral oxygen vacancies was 0.8 eV off."}}, "run_times": {"this_property": ["Our DFT code, r²SCAN single point (11 atoms, 54 k-points): 9 s on 4 vCPUs (AMD EPYC).", "Our DFT code, HSE06 single point with band energies, 2 runs (11 atoms, 98 k-points, bands at 1 k-point): 71 to 73 s each on 16 vCPUs (AMD EPYC).", "Our DFT code, r²SCAN single point with band energies (11 atoms, 98 k-points, bands at 4 k-points): 9 s on 4 vCPUs (AMD EPYC).", "Our DFT code, r²SCAN DFPT Γ-point phonons, permittivity and Born charges with their ground state (11 atoms, 98 k-points, 242-point k-mesh for the density and further k-points of its own for the field's response): 2.4 min on 16 vCPUs (AMD EPYC).", "pydefect, finite-size charge corrections, 12 runs: 2 to 3 s each on 4 vCPUs (AMD EPYC), summing to 32 s.", "Its runs, timed or not, include those on the perfect crystal, and any on an element, but not those behind its hull of competing phases."]}}